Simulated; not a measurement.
{"formula": "Ba2ZnSb", "space_group": "Amm2", "property": "relaxed structure and formation energy", "method": {"name": "r²SCAN+rVV10", "program": "dft"}, "notes": ["A learned potential took the relaxation's first steps, and DFT finished it. No distortion of lower symmetry was looked for, except any that an order of spins or orbitals brings, so the crystal may be unstable against one.", "The values with spin–orbit coupling rest on a further run, with no atom moved and the spins started along c. All the others leave it out.", "The hull is built from a list of measured and predicted phases of these elements, in the same method. Most of those were relaxed by a learned potential and then loosely by DFT, which in a few left the potential's cell as it was.", "The states at the Fermi level are averaged over about 0.1 eV.", "A label such as Ba1 counts that element's sites, in the structure's order.", "The formation energy is relative to bcc Ba, hcp Zn and rhombohedral Sb.", "Our list of phases has no other structure of this formula, so none was compared.", "r²SCAN+rVV10 can give a metal moments that are too large, or that the real one lacks, and can choose the wrong order."], "caution": "Some of these results are doubtful; see the notes after them.", "values": {"formation_energy_eV_per_atom": -0.787, "energy_above_hull_meV_per_atom": 135, "cohesive_energy_eV_per_atom": 3.02, "band_gap_eV": 0.0, "states_at_fermi_level_per_eV_per_atom": 0.46, "unenhanced_sommerfeld_coefficient_mJ_per_K2_per_mol_of_atoms": 1.08, "density_g_per_cm3": 5.2, "volume_Å3_per_atom": 36.85, "magnetic_order": "ferromagnetic", "kind_of_order_is_decided_in_this_method": false, "net_moment_μB_per_formula_unit": 0.67, "formation_energy_with_spin_orbit_eV_per_atom": -0.789, "band_gap_with_spin_orbit_eV": 0.0, "states_at_fermi_level_with_spin_orbit_per_eV_per_atom": 0.46, "dimensions_of_bonding": 3, "is_polar": true, "nearest_neighbours_Å": {"Zn–Sb": 2.96, "Ba–Zn": 3.52, "Ba–Sb": 3.54}, "neighbours": {"Ba1": "4 Sb at 3.54 Å, 3 Zn (1 at 3.61 and 2 at 3.65 Å) and 6 Ba (2 at 4.19 and 4 at 4.44 Å)", "Ba2": "4 Zn at 3.52 Å, 3 Sb (2 at 3.60 and 1 at 3.68 Å) and 6 Ba (2 at 4.19 and 4 at 4.44 Å)", "Zn": "2 Sb at 2.96 Å (105° apart) and 7 Ba (4 at 3.52, 1 at 3.61 and 2 at 3.65 Å)", "Sb": "2 Zn at 2.96 Å (105° apart) and 7 Ba (4 at 3.54, 2 at 3.60 and 1 at 3.68 Å)"}, "lowest_mixture_of_other_formulas": [{"formula": "Ba5Sb3", "space_group": "P6_3/mcm", "share_of_atoms": 0.667, "formation_energy_eV_per_atom": -1.262, "structure_is_from": "the Materials Project"}, {"formula": "BaZn5", "space_group": "Cmcm", "share_of_atoms": 0.214, "formation_energy_eV_per_atom": -0.259, "structure_is_from": "the Materials Project"}, {"formula": "Ba2Zn3", "space_group": "Immm", "share_of_atoms": 0.119, "formation_energy_eV_per_atom": -0.208, "structure_is_from": "Alexandria"}], "energy_above_that_mixture_meV_per_atom": 135}, "structure": {"cell": {"a": 4.708, "b": 4.989, "c": 12.551}, "sites": [["Ba", "2a", 0, 0, 0], ["Ba", "2b", 0.5, 0, 0.2757], ["Zn", "2a", 0, 0, 0.7127], ["Sb", "2b", 0.5, 0, 0.5692]], "relaxed_in": "r²SCAN+rVV10", "before_relaxation": {"source": "a calculated one from the Alexandria database", "space_group": "Amm2", "cell": {"a": 4.874, "b": 4.954, "c": 12.736}, "sites": [["Ba", "2a", 0, 0, 0], ["Ba", "2b", 0.5, 0, 0.2746], ["Zn", "2a", 0, 0, 0.7149], ["Sb", "2b", 0.5, 0, 0.5671]]}}, "notes_on_the_results": {"notes": ["The magnetic order is undecided, since no order with opposed spins was tried."], "on_the_method": {"known_error": "On compounds with a large volume per atom in our tests, it missed measured formation enthalpies by 0.06 eV per atom and volumes by 1.7% on average. Its competing phases and elements may have used any of our builds. Put on one zero, their energies agreed within 0.13 meV per atom in nine of ten, but about one magnetic run in fifty ended in another state."}}, "run_times": {"relaxation_and_ground_state": ["The learned potential PET-MAD, first guess at the structure, which DFT may not use (4 atoms): 17 s on 4 vCPUs (Intel Xeon).", "r²SCAN+rVV10 single point, 4 runs (4 atoms): from 9 s (75 k-points, spin-polarised) to 17 s (200 k-points, spin-polarised, light settings) on 4 vCPUs, summing to 46 s.", "r²SCAN+rVV10 relaxation, 3 runs (4 atoms): from 28 s (1,440 k-points, spin-polarised, 4 steps) to 29 s (256 k-points, spin-polarised, 7 steps) on 16 vCPUs, summing to 85 s.", "r²SCAN+rVV10 relaxation (4 atoms, 256 k-points, 6 steps): 17 s on 4 vCPUs (AMD EPYC).", "r²SCAN+rVV10 single point with band energies (4 atoms, 1,440 k-points, bands at 250 k-points, spin-polarised): 44 s on 16 vCPUs (Intel Xeon).", "r²SCAN+rVV10 single point with density of states (4 atoms, 972 k-points, spin-polarised): 18 s on 16 vCPUs (AMD EPYC).", "r²SCAN+rVV10+SOC single point with density of states (4 atoms, 972 k-points): 36 s on 16 vCPUs (AMD EPYC).", "Together these used 54 vCPU-minutes."]}}